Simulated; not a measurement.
{"formula": "Mg3W2Al18", "space_group": "Fd-3m", "property": "orbital make-up of the electronic states", "method": {"name": "r²SCAN, with Löwdin's projections of the states", "program": "our DFT code", "known_error": "In our tests on 61 crystals, our DFT code and VASP agreed within 0.05 eV on a centre and 1 point on a share nine times in ten, but another choice of orbitals often changes a share by 10 to 60% of itself, and typically moves a centre by 0.1 eV, or by 0.3 for an early metal's d and 0.7 for a metal's p."}, "notes": ["Our DFT code projects the states on free atoms' orbitals, made orthogonal by Löwdin's method, and our own script averages over energy, so counts and shares are approximate.", "A shell's centre is the mean energy of the middle 80% of its filled states, over all its element's atoms, and its marks are the means around their 10% and 90% points. Its count includes its share of the bonds, so a formally empty shell has one too.", "Energies are from the Fermi level, and states are counted down to −17 eV. A shell may have gaps between its marks, so its centre is a mean and needn't be a level. Weight in a distant band can pull a mark far out, and the centre too.", "Densities of states are of both spins, and are converged to about 5%, except beside narrow peaks and in dips. Those at the Fermi level are averaged over about 0.1 eV, so beside a steep edge they take in its tail.", "These states are calculated without spin–orbit coupling, which would split W 5d."], "caution": "Some of these results are doubtful; see the notes after them.", "values": {"filled_shells": {"W 5d": {"electrons_per_atom": 5.6, "centre_eV": -3.09, "lower_mark_eV": -5.8, "upper_mark_eV": -1.0}, "Al 3p": {"electrons_per_atom": 2.2, "centre_eV": -4.27, "lower_mark_eV": -8.5, "upper_mark_eV": -1.1}}, "states_at_the_fermi_level_per_eV_per_atom": 0.24, "mean_states_per_eV_per_atom_in_ranges_from_the_fermi_level": {"−1.5 to 0 eV": 0.29, "−0.3 to 0 eV": 0.34, "0 to 0.3 eV": 0.25, "0 to 1.5 eV": 0.4}, "shares_at_the_fermi_level_percent": {"Al 3p": 41, "W 5d": 15, "the rest": 43}, "states_at_the_fermi_level_per_eV_per_atom_of_its_element": {"W 5d": 0.42, "Al 3p": 0.12}}, "structure": {"origin_choice": 2, "cell": {"a": 14.577}, "sites": [["Mg", "8a", 0.125, 0.125, 0.125], ["Mg", "16c", 0, 0, 0], ["W", "16d", 0.5, 0.5, 0.5], ["Al", "48f", 0.4829, 0.125, 0.125], ["Al", "96g", 0.0588, 0.0588, 0.3235]], "relaxed_in": "r²SCAN", "starting_structure": "a calculated one from the Materials Project"}, "ground_state": {"method": "r²SCAN", "program": "our DFT code", "energy_above_hull_meV_per_atom": 0, "magnetic_order": "none"}, "notes_on_the_results": {"notes": ["Within 1.5 eV of the Fermi level the density of states, per eV and atom and averaged over about 0.1 eV, is highest (0.52) at +1.20 eV. Within 1.5 eV of the Fermi level it is lowest (0.17) at −1.20 eV.", "The rest of the states lies in shells that aren't named, such as most elements' outer s, or in no orbital, as between the atoms. At the Fermi level it is so large that the named shells are a poor description. Most metals' empty p shells aren't projected on, so their neighbours' counts and shares take in part of that weight."]}, "run_times": {"this_property": ["Our DFT code, r²SCAN single point with density of states (46 atoms, 5×5×5 k-mesh, 8×8×8 k-mesh for the density of states): 35 s on 16 vCPUs (AMD EPYC)."]}}